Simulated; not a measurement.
{"formula": "VNiIr6", "space_group": "Fmmm", "property": "plasma frequency and Fermi velocity", "method": {"name": "r²SCAN", "program": "The DFT code and BoltzTraP2 26.3.1", "known_error": "In our tests on 28 metals, its plasma frequencies missed the measured ones by 13% in the median and were mostly too high, most of all in the magnets Fe and FeSn, at 1.7 and 2.6 times the measured."}, "notes": ["BoltzTraP2 interpolated the bands from 5680 irreducible k-points. The sums over the Fermi surface are at 300 K, without spin–orbit coupling. The plasma frequency is Drude's, unscreened. All electrons are taken to have one mean free path λ, which isn't calculated. Correlations that make electrons heavier are left out."], "structure": {"cell": {"a": 5.403, "b": 7.502, "c": 10.756}, "sites": [["V", "4a", 0, 0, 0], ["Ni", "4b", 0, 0, 0.5], ["Ir", "8i", 0, 0, 0.2528], ["Ir", "16j", 0.25, 0.25, 0.122]], "relaxed_in": "r²SCAN", "starting_structure": "a calculated one from the Alexandria database"}, "values": {"plasma_frequency_eV": 5.46, "rms_fermi_velocity_1e5_m_per_s": 4.17, "resistivity_times_mean_free_path_1e-16_ohm_m2": 7.66, "lowest_plasma_frequency_eV": 4.74, "highest_plasma_frequency_eV": 6.08, "resistivity_times_mean_free_path_along_best_axis_1e-16_ohm_m2": 7.12, "resistivity_times_mean_free_path_along_worst_axis_1e-16_ohm_m2": 8.78}, "ground_state": {"method": "r²SCAN", "program": "dft", "energy_above_hull_meV_per_atom": 90, "magnetic_order": "none"}, "notes_on_the_results": {"notes": ["The plasma frequency is 6.08 eV along a, 5.47 along b and 4.74 along c, with a root mean square of 5.46. On their own k-mesh, these sums have 0.89 states per eV and atom at the Fermi level.", "The resistivity times λ is 7.12 × 10⁻¹⁶ Ω m² along a, 7.28 along b and 8.78 along c, with a harmonic mean of 7.66."]}, "run_times": {"this_property": ["r²SCAN single point with band energies (8 atoms, 432 k-points, bands at 129 k-points): 26 s on 4 vCPUs (Intel Xeon).", "r²SCAN single point with band energies, 13 runs (8 atoms, 432 k-points): from 9 s (bands at 296 k-points) to 24 s (bands at 1,136 k-points) on 16 vCPUs, summing to 3.5 min.", "BoltzTraP2, band interpolation and Boltzmann transport, 4 runs (8 atoms, 10 bands): from 5 s (129 irreducible k-points) to 24 s (2,032 irreducible k-points) on 4 vCPUs (Intel Xeon), summing to 46 s.", "BoltzTraP2, band interpolation and Boltzmann transport (8 atoms, 10 bands, 5,680 irreducible k-points): 1.8 min on 32 vCPUs (AMD EPYC).", "Together these used 2.0 vCPU-hours."]}}